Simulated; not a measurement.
{"material": "amorphous Fe₆₇Y₁₈B₁₅", "nominal_atomic_percent": {"B": 15.0, "Fe": 67.0, "Y": 18.0}, "how_its_cells_were_made": "The learned potential PET-OMat-S 1.0 cooled 4 melts of about 100 atoms (starting temperature 3000 to 3300 K) at 83 to 91 K/ps, with its pressure corrected to DFT's, to 45% of their starting temperature, and then to 300 K in a few ps. VASP, in r²SCAN at one k-point, with collinear spin from a ferromagnetic start, then relaxed each glass's atoms and volume at 0 K. So fast a quench leaves more disorder than a real glass has, and the composition may really crystallise or unmix.", "cell": "Number 2 of 4. One cell's values scatter about the glass's.", "atoms_in_the_cell": {"B": 15, "Fe": 69, "Y": 19}, "structure": {"method": "A learned potential's quench, relaxed in r²SCAN by VASP.", "cubic_cell_side_angstrom": 11.428, "positions_angstrom": {"B": [[2.0, 9.29, 0.29], [9.66, 11.26, 6.38], [1.43, 0.15, 5.79], [1.34, 5.72, 9.59], [2.61, 2.62, 11.14], [7.87, 4.68, 9.25], [9.02, 10.54, 9.99], [1.17, 0.74, 8.98], [0.45, 9.52, 10.94], [8.21, 7.58, 11.4], [7.02, 1.09, 5.01], [11.08, 3.37, 10.74], [0.69, 10.08, 3.33], [5.89, 9.5, 11.02], [8.34, 10.63, 1.89]], "Fe": [[1.44, 7.59, 10.52], [4.17, 6.07, 2.22], [2.98, 7.82, 6.05], [1.51, 0.51, 3.49], [4.31, 6.02, 4.78], [5.59, 4.56, 1.0], [11.11, 5.7, 10.97], [9.27, 4.01, 2.44], [6.78, 3.44, 10.55], [7.53, 2.69, 6.26], [6.97, 8.08, 9.79], [5.85, 4.31, 5.71], [4.24, 0.05, 2.89], [2.53, 0.53, 7.51], [3.12, 7.81, 1.06], [2.9, 1.04, 1.06], [11.22, 7.06, 8.87], [0.34, 8.52, 4.7], [1.79, 5.77, 1.36], [9.67, 2.09, 6.82], [3.05, 2.32, 3.3], [7.1, 10.34, 8.96], [3.65, 3.48, 5.53], [7.61, 11.24, 6.54], [5.86, 7.66, 0.66], [8.61, 8.48, 1.77], [9.24, 3.81, 4.95], [3.31, 3.8, 1.32], [5.68, 10.98, 4.87], [1.48, 4.2, 10.86], [10.12, 8.38, 10.48], [4.33, 5.64, 7.23], [2.48, 9.86, 2.3], [5.16, 2.16, 1.86], [10.78, 2.04, 9.1], [9.01, 0.36, 8.38], [3.31, 0.86, 5.25], [8.26, 2.69, 8.74], [8.93, 6.41, 9.67], [4.48, 3.05, 10.58], [2.15, 5.41, 5.93], [3.93, 10.22, 6.46], [10.3, 10.53, 2.69], [9.26, 6.11, 1.03], [9.17, 4.14, 10.88], [11.02, 11.07, 9.84], [6.87, 0.6, 2.86], [11.16, 10.78, 5.08], [10.02, 10.23, 0.44], [7.84, 9.68, 11.34], [6.32, 9.97, 1.71], [3.25, 1.08, 9.83], [4.1, 10.02, 0.59], [11.4, 0.54, 7.27], [2.23, 7.12, 3.65], [7.38, 3.16, 1.45], [0.4, 6.98, 6.49], [5.24, 1.91, 4.46], [7.21, 3.04, 3.84], [2.45, 4.68, 3.56], [6.02, 3.86, 8.2], [0.89, 1.66, 10.81], [6.29, 6.04, 8.89], [1.98, 10.79, 10.41], [2.3, 9.89, 4.74], [7.23, 5.74, 11.19], [4.92, 4.08, 3.37], [2.23, 6.69, 8.09], [0.75, 11.1, 1.14]], "Y": [[2.56, 3.4, 8.33], [1.14, 9.49, 7.74], [9.48, 1.32, 3.97], [0.08, 8.07, 1.68], [5.95, 8.22, 6.76], [10.82, 4.57, 8.1], [0.82, 2.73, 5.38], [7.18, 6.01, 3.12], [3.94, 5.84, 10.51], [9.28, 1.36, 0.24], [8.42, 9.48, 4.44], [8.1, 5.64, 6.72], [4.05, 9.07, 9.29], [0.52, 3.03, 1.87], [9.32, 8.92, 7.7], [4.75, 8.6, 3.54], [10.89, 5.84, 4.01], [5.95, 0.67, 11.0], [5.37, 1.2, 7.53]]}}, "density": {"method": "The volume that VASP's r²SCAN gave after the learned potential's quench.", "known_error": "Against 31 measured amorphous metals it was 3% high on average, and its root-mean-square error in a change was 9%.", "g_per_cm3": 6.35}}